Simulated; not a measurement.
{"series": "Substitutes for Si, and its vacancy, at the basal 30° Shockley partial (C core) in 4H-SiC", "what_changes": "the defect", "about": "These values are gathered from the members' own records, and the series may have further members that aren't given here. A pair of members is compared in the methods that have both. The methods disagree on it if two put it in opposite orders, each by more than any stated margin, and it's otherwise too close to tell if one is within that margin. Signs are counted likewise. A percentage is null where the mean size is within the margin. Agreement between methods doesn't show that they're right.", "quantities": [{"quantity": "the binding energy at the best place found, with the Fermi level at mid-gap unless a note says otherwise, in eV (positive for attraction)", "methods_and_checks": ["Plane-wave PAW DFT, on periodic arrays of dislocations 1 to 4 nm apart. r²SCAN relaxed the structures, and the other methods are single points. This kind of calculation missed its small check against measurements. In Si, r²SCAN binds neutral O 44% and neutral B 90% more strongly than measured, and neutral Au 53% more weakly, though measurements average over sites. A weaker check of sites, mostly against images of nitride alloys, passed with 9 of 10: in eight cases in GaN, AlN and diamond (four from one experiment) r²SCAN puts the solute on the observed side of the core, as its size alone would, and in GaN it picks the dislocation that gathers more Al, but not the one that gathers more Mg. Binding energies in other hosts, and the charge levels, are unchecked."], "members": [{"member": "vacancy", "note": "Its charge is 0 at the core and +1 in the perfect crystal.", "r²SCAN": 3.0, "HSE06": 2.7, "dielectric-dependent r²SCAN hybrid": 2.9}, {"member": "Be", "note": "Its charge is −1 at the core and −2 in the perfect crystal.", "r²SCAN": 0.45, "HSE06": 0.56, "dielectric-dependent r²SCAN hybrid": 0.58}, {"member": "B", "note": "Its charge is −1 at the core and −1 in the perfect crystal.", "r²SCAN": 0.28, "HSE06": 0.26, "dielectric-dependent r²SCAN hybrid": 0.29}, {"member": "C", "r²SCAN": 0.66, "HSE06": 0.64, "dielectric-dependent r²SCAN hybrid": 0.67}, {"member": "N", "note": "Its charge is 0 at the core and +1 in the perfect crystal. The guest has left its site and is bonded to Si, as when it changes places with a neighbour, both at the core and in the perfect crystal. Its record lists doubts.", "r²SCAN": 1.93, "HSE06": 1.59, "dielectric-dependent r²SCAN hybrid": 1.95}, {"member": "Mg", "note": "Its charge is −1 at the core and −2 in the perfect crystal.", "r²SCAN": 0.93, "HSE06": 1.03, "dielectric-dependent r²SCAN hybrid": 1.01}, {"member": "Al", "note": "Its charge is −1 at the core and −1 in the perfect crystal.", "r²SCAN": 0.37, "HSE06": 0.38, "dielectric-dependent r²SCAN hybrid": 0.39}, {"member": "P", "note": "Its charge is +1 at the core and +1 in the perfect crystal.", "r²SCAN": 0.31, "HSE06": 0.32, "dielectric-dependent r²SCAN hybrid": 0.31}, {"member": "Sc", "note": "Its charge is −1 at the core and −1 in the perfect crystal.", "r²SCAN": 0.96, "HSE06": 0.96, "dielectric-dependent r²SCAN hybrid": 0.98}, {"member": "Ti", "r²SCAN": 0.64, "HSE06": 0.64, "dielectric-dependent r²SCAN hybrid": 0.65}, {"member": "V", "r²SCAN": 0.79, "HSE06": 0.76, "dielectric-dependent r²SCAN hybrid": 0.77}, {"member": "Cr", "note": "Its charge is −1 at the core and 0 in the perfect crystal.", "r²SCAN": 0.4, "HSE06": 0.57, "dielectric-dependent r²SCAN hybrid": 0.58}, {"member": "Fe", "note": "Its charge is −1 at the core and −1 in the perfect crystal. Its record lists doubts.", "r²SCAN": 0.93, "HSE06": 0.81, "dielectric-dependent r²SCAN hybrid": 0.74}, {"member": "Ni", "note": "Its charge is −1 at the core and −1 in the perfect crystal.", "r²SCAN": 1.27, "HSE06": 1.26, "dielectric-dependent r²SCAN hybrid": 1.18}, {"member": "Cu", "note": "Its charge is −1 at the core and −1 in the perfect crystal.", "r²SCAN": 1.79, "HSE06": 1.84, "dielectric-dependent r²SCAN hybrid": 1.78}, {"member": "Ga", "note": "Its charge is −1 at the core and −1 in the perfect crystal.", "r²SCAN": 0.41, "HSE06": 0.43, "dielectric-dependent r²SCAN hybrid": 0.42}, {"member": "Ge", "r²SCAN": 0.26, "HSE06": 0.26, "dielectric-dependent r²SCAN hybrid": 0.25}, {"member": "As", "note": "Its charge is +1 at the core and +1 in the perfect crystal.", "r²SCAN": 0.22, "HSE06": 0.23, "dielectric-dependent r²SCAN hybrid": 0.22}, {"member": "Nb", "note": "Its charge is 0 at the core and +1 in the perfect crystal. Its record lists doubts.", "r²SCAN": 1.45, "HSE06": 1.07, "dielectric-dependent r²SCAN hybrid": 1.4}, {"member": "Mo", "note": "The main value in HSE06 and the dielectric-dependent r²SCAN hybrid is for another structure at the core, which was relaxed with 2 μB, while r²SCAN's has 0.", "r²SCAN": 1.24, "HSE06": 0.99, "dielectric-dependent r²SCAN hybrid": 0.98}, {"member": "In", "note": "Its charge is −1 at the core and −1 in the perfect crystal.", "r²SCAN": 0.93, "HSE06": 0.92, "dielectric-dependent r²SCAN hybrid": 0.94}, {"member": "Sn", "r²SCAN": 0.79, "HSE06": 0.78, "dielectric-dependent r²SCAN hybrid": 0.79}, {"member": "Ta", "note": "Its charge is +1 at the core and +1 in the perfect crystal.", "r²SCAN": 0.79, "HSE06": 0.8, "dielectric-dependent r²SCAN hybrid": 0.8}, {"member": "W", "note": "Its charge is 0 at the core and +1 in the perfect crystal.", "r²SCAN": 1.77, "HSE06": 1.35, "dielectric-dependent r²SCAN hybrid": 1.61}], "agreement": {"margin": 0.03, "all methods": {"on_each_member's_sign": {"agree": 24, "disagree": 0}, "on_each_pair's_order": {"agree": 249, "disagree": 5, "too_close_to_tell": 22}}, "HSE06 against r²SCAN": {"on_each_member's_sign": {"agree": 24, "disagree": 0}, "on_each_pair's_order": {"agree": 251, "disagree": 3, "too_close_to_tell": 22}, "mean_difference": -0.0592, "mean_absolute_difference_as_percent_of_the_mean_size": 10.6, "mean_absolute_difference_in_changes_between_members_as_percent_of_their_mean_size": 22.7}, "dielectric-dependent r²SCAN hybrid against r²SCAN": {"on_each_member's_sign": {"agree": 24, "disagree": 0}, "on_each_pair's_order": {"agree": 252, "disagree": 2, "too_close_to_tell": 22}, "mean_difference": -0.0158, "mean_absolute_difference_as_percent_of_the_mean_size": 6.2, "mean_absolute_difference_in_changes_between_members_as_percent_of_their_mean_size": 13.5}}}]}